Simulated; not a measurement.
{"formula": "Cs3RbNp2Se6", "space_group": "C2/m", "property": "effective masses", "method": {"name": "r²SCAN+rVV10 without spin–orbit coupling or phonons, as the bare bands' conductivity masses, averaged over each edge's carriers at 300 K", "program": "The DFT code and BoltzTraP2 26.3.1", "known_error": "We have no test on magnets or on bands as narrow as its electrons', whose masses depend strongly on the functional, and whose real carriers often hop as small polarons."}, "notes": ["A carrier's mass is the harmonic mean over directions.", "The distance to the next band is the least at one k-point, among the states within 0.1 eV of the edge.", "The masses are averaged over magnetic domains.", "The moments are held in their order, which a real crystal may have lost at 300 K. Another order, even of nearly the same energy, can halve or double a heavy mass.", "Values are capped at 50 mₑ. A heavier mass is only rough, and the interpolation's noise can make it far too light.", "In reality an actinide's 5f bands are much changed by spin–orbit coupling and by correlation, which are left out, so the figures for any edge that is made of them are only a rough guide.", "The remaining notes are on the crystal's structure and ground state.", "A partly filled 5f shell has several states in r²SCAN, and a calculation can end in one that is up to 0.1 eV per atom above the lowest, with another gap and another ranking of the magnetic orders.", "The ground state's moments on neptunium are the spins alone, without the orbital moments that spin–orbit coupling brings. The real moments on neptunium, and their order, may be quite different, or they may vanish.", "r²SCAN puts the filled 5f levels of neptunium too high and the empty ones too low, so the real gap may be much wider than r²SCAN's.", "With spin–orbit coupling a gap in r²SCAN+rVV10 is usually too narrow, so it needn't be nearer the real one than the gap without.", "r²SCAN+rVV10 can choose the wrong magnetic order, or give one to a crystal that really has none."], "caution": "Some of these results are doubtful; see the notes after them.", "values": {"electron_mass_mₑ": "over 50", "electron_masses_by_direction_mₑ": {"along a": 32, "along b": "over 50", "normal to the ab plane": "over 50"}, "electron_density_of_states_mass_mₑ": 15, "effective_density_of_conduction_states_at_300_K_per_cm3": 1.5e+21, "distance_to_the_next_conduction_band_of_its_spin_eV": 0.1, "hole_mass_mₑ": 1.9, "hole_masses_by_direction_mₑ": {"along b": 0.89, "along c": 2.7, "normal to the bc plane": 7.8}, "hole_density_of_states_mass_mₑ": 2.1, "effective_density_of_valence_states_at_300_K_per_cm3": 7.4e+19, "distance_to_the_next_valence_band_of_its_spin_eV": 0.04}, "structure": {"cell": {"a": 20.761, "b": 4.354, "c": 9.844, "beta": 107.82}, "sites": [["Cs", "2a", 0, 0, 0], ["Cs", "4i", 0.3491, 0, 0.6683], ["Rb", "2c", 0, 0, 0.5], ["Np", "4i", 0.3279, 0, 0.1638], ["Se", "4i", 0.1761, 0, 0.6478], ["Se", "4i", 0.1819, 0, 0.044], ["Se", "4i", 0.4629, 0, 0.2345]], "relaxed_in": "r²SCAN+rVV10", "starting_structure": "a calculated one from the Alexandria database"}, "ground_state": {"method": "r²SCAN+rVV10", "program": "dft", "energy_above_hull_meV_per_atom": 7, "magnetic_order": "antiferromagnetic"}, "notes_on_the_results": {"notes": ["Electrons: 32.5 mₑ along a, 120 along b and 650 normal to the ab plane, with a harmonic mean of 73. Their density-of-states mass, with all bands and valleys, is 15.1 mₑ. At the edge's own wavevector, the next band of its spin lies 0.11 eV higher. Among the states within 0.1 eV of the edge, that vertical distance falls to about 0.10 eV.", "The gap of these bands, 0.90 eV, is well under HSE06's, 1.75, so their edges may be other states than the real ones, or have other shapes.", "The magnetic cell is twice as large as the crystal's primitive cell. That folds the bands, so the next band can be the same one, brought from another wavevector.", "The remaining notes are on the crystal's structure and ground state.", "The ground state's band edges weren't searched for again with spin–orbit coupling, so its gap with that may be too wide."]}, "run_times": {"this_property": ["r²SCAN+rVV10 single point with band energies, 5 runs (24 atoms, 48 k-points, spin-polarised): from 19 min (bands at 38 k-points) to 46 min (bands at 235 k-points) on 16 vCPUs (Intel Xeon), summing to 2.4 h.", "BoltzTraP2, band interpolation and Boltzmann transport (24 atoms, 24 bands, 429 irreducible k-points): 8 s on 4 vCPUs (AMD EPYC).", "Together these used 39 vCPU-hours."]}}